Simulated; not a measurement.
{"formula": "TiFePtAl", "space_group": "F-43m", "property": "orbital make-up of the electronic states", "method": {"name": "r²SCAN, with Löwdin's projections of the states", "program": "our DFT code", "known_error": "In our tests on 61 crystals, our DFT code and VASP agreed within 0.05 eV on a centre and 1 point on a share nine times in ten, but another choice of orbitals often changes a share by 10 to 60% of itself, and typically moves a centre by 0.1 eV, or by 0.3 for an early metal's d and 0.7 for a metal's p."}, "notes": ["Our DFT code projects the states on free atoms' orbitals, made orthogonal by Löwdin's method, and our own script averages over energy, so counts and shares are approximate.", "A shell's centre is the mean energy of the middle 80% of its filled states, over all its element's atoms, and its marks are the means around their 10% and 90% points. Its count includes its share of the bonds, so a formally empty shell has one too.", "Energies are from the Fermi level, and states are counted down to −12 eV, or −17 for Ti 3d and Al 3p. A shell may have gaps between its marks, so its centre is a mean and needn't be a level. Weight in a distant band can pull a mark far out, and the centre too.", "Densities of states are of both spins, and are converged to about 5%, except beside narrow peaks and in dips. Those at the Fermi level are averaged over about 0.1 eV, so beside a steep edge they take in its tail.", "The rest of the states lies in shells that aren't named, such as most elements' outer s, or in no orbital, as between the atoms. Most metals' empty p shells aren't projected on, so their neighbours' counts and shares take in part of that weight.", "These states are calculated without spin–orbit coupling, which would split Pt 5d.", "The remaining notes are on the crystal's structure and ground state.", "r²SCAN can give a metal moments that are too large, or that the real one lacks, and can choose the wrong order."], "structure": {"cell": {"a": 6.058}, "sites": [["Ti", "4a", 0, 0, 0], ["Fe", "4c", 0.25, 0.25, 0.25], ["Pt", "4d", 0.75, 0.75, 0.75], ["Al", "4b", 0.5, 0.5, 0.5]], "relaxed_in": "r²SCAN", "starting_structure": "a calculated one from the Open Quantum Materials Database"}, "values": {"filled_shells": {"Ti 3d": {"electrons_per_atom": 2.9, "centre_eV": -2.51, "lower_mark_eV": -5.7, "upper_mark_eV": -0.6}, "Fe 3d": {"electrons_per_atom": 7.0, "centre_eV": -1.65, "lower_mark_eV": -3.7, "upper_mark_eV": -0.5}, "Pt 5d": {"electrons_per_atom": 8.9, "centre_eV": -4.68, "lower_mark_eV": -5.9, "upper_mark_eV": -2.7}, "Al 3p": {"electrons_per_atom": 2.6, "centre_eV": -3.76, "lower_mark_eV": -6.7, "upper_mark_eV": -1.0}}, "states_at_the_fermi_level_per_eV_per_atom": 0.31, "mean_states_per_eV_per_atom_in_ranges_from_the_fermi_level": {"−1.5 to 0 eV": 0.91, "−0.3 to 0 eV": 0.41, "0 to 0.3 eV": 0.31, "0 to 1.5 eV": 0.58}, "shares_at_the_fermi_level_percent": {"Fe 3d": 36, "Ti 3d": 29, "Pt 5d": 12, "Al 3p": 12, "the rest": 11}, "states_at_the_fermi_level_per_eV_per_atom_of_its_element": {"Ti 3d": 0.35, "Fe 3d": 0.45, "Pt 5d": 0.15, "Al 3p": 0.15}}, "ground_state": {"method": "r²SCAN", "program": "our DFT code", "energy_above_hull_meV_per_atom": 0, "magnetic_order": "antiferromagnetic"}, "notes_on_the_results": {"notes": ["Within 1.5 eV of the Fermi level the density of states, per eV and atom and averaged over about 0.1 eV, is highest (1.62) at the upper end of that range. Within 1.5 eV of the Fermi level it is lowest (0.30) at +0.10 eV."]}, "run_times": {"this_property": ["Our DFT code, r²SCAN single point with density of states (8 atoms, 384 k-points, 2,475-point k-mesh for the density of states, spin-polarised): 44 s on 16 vCPUs (AMD EPYC)."]}}